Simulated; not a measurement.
{"formula": "Y2O3", "space_group": "Ia-3", "property": "point defect", "of": {"defect": "Sb on Y's site", "site": ["Y", "8a", 0, 0, 0]}, "method": {"name": "HSE06 supercell at one k-point, with the atoms relaxed from where r²SCAN left them after a search in PBEsol, and corrected for its size, with r²SCAN's changes of energy in a larger supercell of 160 atoms", "program": "VASP 6.6.1, with our DFT code for the band gap and the permittivities, and pydefect 0.10.1 for the correction", "known_error": "This sort of defect wasn't checked systematically, but donors' levels deeper than 0.1 eV were 0.3 eV from measured ones on average, and anion vacancies' 0.5 eV; those tests had no larger supercell and no relaxation in the hybrid. This method failed a later check on impurities of many sorts, though it would have passed without the cases in Ge. It missed 11 of 52 measured levels, and we allowed at most a fifth. With each missed one put at a band edge, it was off by 17% of the gap on average, and a guess of mid-gap by 24%. That leaves out 54 more, which it hadn't settled or hadn't been run for. Of the 33 in hosts other than Ge it missed 2, and was off by 9%, against that guess's 24%."}, "notes": ["Only the nearest neighbours are listed, so longer bonds may be left out. An element's sites are numbered in the order in which the structure lists them.", "The remaining notes are on the crystal's structure and ground state.", "The gap in r²SCAN is typically 20 to 30% too narrow, by our tests."], "caution": "Some of these results are doubtful; see the notes after them.", "values": {"host_band_gap_eV": 5.65, "stable_charges": [2, 0, -2], "transition_levels": [{"charges": "+2/0", "above_valence_band_eV": 3.19, "below_conduction_band_eV": 2.46}, {"charges": "0/-2", "above_valence_band_eV": 4.53, "below_conduction_band_eV": 1.12}]}, "structure": {"cell": {"a": 10.61}, "sites": [["Y", "8a", 0, 0, 0], ["Y", "24d", 0.2826, 0, 0.25], ["O", "48e", 0.0983, 0.1408, 0.6299]], "relaxed_in": "r²SCAN", "starting_structure": "a measured one from the Crystallography Open Database"}, "ground_state": {"method": "r²SCAN", "program": "our DFT code", "energy_above_hull_meV_per_atom": 0, "magnetic_order": "none"}, "notes_on_the_results": {"notes": ["Charges from +2 to −2 were calculated, in a supercell of 80 atoms whose images lie 10.6 Å apart. There, at one mean-value k-point, away from Γ, VASP relaxed 31 defect structures with PBEsol, and then, with r²SCAN, the best at each charge that the defect held. A relaxation stops, often at its first step in the second functional, once it is predicted to gain under 4 meV more in the first or 8 meV in the second, and that gain is counted. One that runs out of steps may have up to 50 meV left. The size correction (after Kumagai and Oba) uses a static permittivity of 12.8. Each of two sites of Y had its own search through the charges. The numbers here are for the site Y1, on which the defect costs least in r²SCAN, to within 0.05 eV, at a charge of 0.", "VASP then relaxed the perfect cell and five of the defect's structures in HSE06, on the same lattice. The perfect cell's atoms moved by up to 0.01 Å, which gained 0.01 eV, and the defect's structures were given the same moves beforehand. The valence-band top is the perfect cell's highest level, moved by r²SCAN's step from its k-point to the true top, and the gap of 5.7 eV is HSE06's by our DFT code.", "With r²SCAN, VASP also relaxed the states that are stable or nearly so in a larger supercell, of 160 atoms whose images lie 15.0 Å apart, and corrected them likewise. That changed their energies by −0.01 eV at +2, 0.00 eV at +1, −0.01 eV at 0, −0.02 eV at −1 and −0.09 eV at −2. HSE06 wasn't run in that cell, and its energies at those charges are given the same changes.", "As the Fermi level rises through the gap, the defect's charge goes from +2 to 0, then −2. (+2/0) lies 3.19 eV above the valence-band top and 2.46 eV below the conduction-band bottom. It takes more than one electron at once (negative U), and there the charge +1 lies 0.44 eV higher. (0/−2) lies 4.53 eV above the valence-band top and 1.12 eV below the conduction-band bottom. It takes more than one electron at once (negative U), and there the charge −1 lies 0.25 eV higher.", "Counting from the valence-band top, the study from r²SCAN's energies, in the same gap, has (+2/0) at 3.17 eV; (0/−2) at 4.59 eV.", "At a charge of +2, it has 6 O at 2.02 Å, where Y had 6 O at 2.29 Å. At a charge of 0, it has 6 O at 2.24 to 2.39 Å, where Y had 6 O at 2.29 Å. At a charge of −2, it has 3 O at 2.24 Å, where Y had 6 O at 2.29 Å (of which 3 O are now 3.11 Å away), and lies 0.8 Å off the site.", "The defect's own relaxation in HSE06 gained 0.01 eV at +2, 0.01 eV at +1, 0.01 eV at 0, 0.01 eV at −1 and 0.01 eV at −2.", "The following capture's numbers are only for information, and aren't settled, since one of its two states isn't counted as stable. At a charge of +1 the defect can capture an electron from the conduction-band bottom, which frees 2.91 eV. The atoms then move, by 2.0 amu^½ Å in mass-weighted distance, and give 1.35 eV to phonons, so the emission peaks at 1.56 eV. Of that relaxation, 0.33 eV is the correction for the cell's size, mostly for the ions' polarisation beyond it. The motion and its forces are only those within the cell. By the forces that set off that motion, the phonons' mean energy is 57 meV, and so the Huang–Rhys factor is 24. That makes the band 0.66 eV wide at half its height in the cold, and 0.73 eV at 300 K. The two states' parabolas cross 0.45 eV up, which is the classical barrier to capture without light. Any error in HSE06's gap passes into these energies. This capture is at the level (+1/0), 2.74 eV above the valence-band top and 2.91 eV below the conduction-band bottom. That isn't among the levels above, since the state at a charge of +1 misses being stable by 0.44 eV where it comes nearest. In that state, with one unpaired electron, it has 6 O at 2.16 Å, where Y had 6 O at 2.29 Å.", "The levels on the other site are only for information, and are from r²SCAN's energies in the first supercell, counted from HSE06's valence-band top. On Y2 it costs 0.22 eV more in mid-gap, and has (+2/0) at 3.13 eV.", "HSE06 often makes so wide a gap too narrow, by a few tenths of an eV or, in the widest, by over 2 eV, so levels may lie further from one edge or both than is given, and one just inside the true gap may be missed.", "The functionals r²SCAN, HSE06 and DD-RSH-CAM agree that this defect can turn positive (a donor level) or negative (an acceptor level), and that it is stable at a charge of +2, 0 and −2. A level counts here however deep it is, and needn't dope the crystal. Of the levels that can be compared, (+2/0) differs most: r²SCAN, HSE06 and DD-RSH-CAM put it 56%, 56% and 62% of the way up their gaps, and differ by 6% of the gap. These results aren't independent: each hybrid starts from r²SCAN's structures and spins and tries no other charge, and r²SCAN takes HSE06's band edges.", "Across a series of dopants on Y's site in this crystal, r²SCAN, HSE06 and DD-RSH-CAM mostly agree on the trend of the levels that all three give as values. Among 10 dopants, 11 pairs of those levels have the same charges and lie at least 5% of the gap apart in some functional, and all three put 9 of these pairs in the same order. That leaves out any level that one of them doesn't settle, on which they may agree less. On whether a dopant can turn positive, negative, both or neither anywhere in the gap, they agree for 6 of the 8 whose stable charges all three give.", "The remaining notes are on the crystal's structure and ground state.", "Only estimates put some other structures of this formula higher, so one may still be lower. They rest partly on a stored DFT result in ABINIT's r²SCAN, shifted by a fit to the scale of our DFT code's r²SCAN, and partly on structures that a learned potential relaxed, and DFT didn't."]}, "run_times": {"this_property": ["Our DFT code, r²SCAN single point (40 atoms, 3×3×3 k-mesh): 11 s on 4 vCPUs (Intel Xeon 6975P-C).", "Our DFT code, HSE06 single point with band energies (40 atoms, 2×2×2 k-mesh, bands at 2 k-points): 1.7 min on 16 vCPUs (AMD EPYC).", "Our DFT code, r²SCAN single point with band energies (40 atoms, 32 k-points, bands at 4 k-points): 79 s on 4 vCPUs (AMD EPYC 7R43).", "Our DFT code, r²SCAN DFPT Γ-point phonons, permittivity and Born charges with their ground state (40 atoms, 3×3×3 k-mesh, further k-points of its own for the field's response): 6 s on one H100 GPU.", "pydefect, finite-size charge corrections, 34 runs: 1 to 4 s each on 4 vCPUs, summing to 73 s.", "Its runs, timed or not, include those on the perfect crystal, and the semilocal search for the defect's structures."]}}